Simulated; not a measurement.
{"formula": "BaAgScS3", "space_group": "Pnma", "property": "point defect", "of": {"defect": "Sc on Ba's site"}, "method": {"name": "HSE06 supercell at one k-point, with the atoms held where r²SCAN left them after a search in PBEsol, and corrected for its size", "program": "VASP 6.6.1, with our DFT code for the band gap and the permittivities, and pydefect 0.10.1 for the correction"}, "notes": ["Charges from +2 to −1 were calculated, in a supercell of 72 atoms whose images lie 10.1 Å apart. There, at one mean-value k-point, away from Γ, VASP relaxed 14 defect structures with PBEsol, and then, with r²SCAN, the best at each charge that the defect held. A relaxation stops, often at its first step in the second functional, once it is predicted to gain under 4 meV more in the first or 8 meV in the second, and that gain is counted. One that runs out of steps may have up to 50 meV left. The size correction (after Kumagai and Oba) uses a static permittivity of 13 to 20 by axis.", "VASP then ran HSE06 on four of the defect's structures and on the perfect cell, with the atoms held. Those are the states that were stable in r²SCAN or might become so, with any other spin that lay lowest in PBEsol but that neither of the two could hold, and the hybrid hasn't tested any other charge. The valence-band top is the perfect cell's highest level, moved by r²SCAN's step from its k-point to the true top, and the gap of 1.9 eV is HSE06's by our DFT code.", "Only the nearest neighbours are listed, so longer bonds may be left out.", "The remaining notes are on the crystal's structure and ground state.", "r²SCAN puts Cu's and Ag's filled d levels too high, so such a compound's gap is typically 0.6 to 1.1 eV too narrow, and can close."], "values": {"host_band_gap_eV": 1.88, "stable_charges": [1, 0], "further_charges_may_be_stable": true, "transition_levels": [{"charges": "+1/0", "above_valence_band_eV": 1.78, "below_conduction_band_eV": 0.1}]}, "structure": {"cell": {"a": 13.721, "b": 4.006, "c": 10.132}, "sites": [["Ag", "4c", 0.0047, 0.25, 0.0959], ["Ba", "4c", 0.2651, 0.25, 0.5464], ["Sc", "4c", 0.4837, 0.25, 0.838], ["S", "4c", 0.1073, 0.25, 0.8612], ["S", "4c", 0.136, 0.25, 0.2666], ["S", "4c", 0.4097, 0.25, 0.0684]], "relaxed_in": "r²SCAN", "starting_structure": "a calculated one from the Open Quantum Materials Database"}, "ground_state": {"method": "r²SCAN", "program": "our DFT code", "energy_above_hull_meV_per_atom": 22, "magnetic_order": "none"}, "notes_on_the_results": {"notes": ["As the Fermi level rises through the gap, the defect's charge goes from +1 to 0. (+1/0) lies 1.78 eV above the valence-band top and 0.10 eV below the conduction-band bottom. No negative state was found to be stable in the gap (but no starting structure put a second electron into the first one's distortion).", "Counting from the valence-band top, the study from r²SCAN's energies, in the same gap, has (+1/0) at 1.62 eV. That study's energy at a charge of 0 isn't plain r²SCAN's, whose self-interaction tends to spread a carrier. The trapped electron's energy is taken from its orbital, as calculated in the same structure without that carrier.", "At a charge of +1, it has 5 S at 2.45 to 2.70 Å, where Ba had 7 S at 3.13 to 3.34 Å and 3 Ag at 3.59 to 3.77 Å (of which 3 Ag are now 4.19 to 4.75 Å away and 3 S are now 4.38 to 4.61 Å away), and lies 1.5 Å off the site. At a charge of 0, with one unpaired electron and 73% of the atoms' spin on two Sc, it has 5 S at 2.46 to 2.71 Å, where Ba had 7 S at 3.13 to 3.34 Å and 3 Ag at 3.59 to 3.77 Å (of which 3 Ag are now 4.25 to 4.78 Å away and 3 S are now 4.30 to 4.63 Å away), and lies 1.5 Å off the site.", "Where Sc has a partly filled d or f shell, its levels are less sure, since its structures and spins come from semilocal functionals, and a hybrid too can misplace such a shell. At a charge of −1 the extra electrons spread widely from each of the search's usual starting structures that settled in PBEsol, whose conduction band lies too low. So four distorted starting structures were relaxed again at a k-point where that band lies 0.44 eV higher. The lowest structure that kept those electrons localised wasn't the best at that charge back at the usual k-point. A DX centre isn't ruled out."], "on_the_method": {"known_error": "This sort of defect wasn't checked systematically, but donors' levels deeper than 0.1 eV were 0.3 eV from measured ones on average, and anion vacancies' 0.5 eV."}}, "run_times": {"this_property": ["Our DFT code, r²SCAN single point (24 atoms, 20 k-points): 15 s on 4 vCPUs (Intel Xeon).", "Our DFT code, HSE06 single point (24 atoms, 32 k-points): 2.3 min on 32 vCPUs (Intel Xeon).", "Our DFT code, r²SCAN single point with band energies (24 atoms, 63 k-points, bands at 4 k-points): 12 s on 16 vCPUs (Intel Xeon).", "Our DFT code, r²SCAN DFPT Γ-point phonons, permittivity and Born charges with their ground state (24 atoms, 48 k-points, further k-points of its own for the field's response): 4.8 min on 16 vCPUs (Intel Xeon).", "pydefect, finite-size charge corrections, 20 runs: 1 to 3 s each on 4 vCPUs (AMD EPYC), summing to 39 s.", "Its runs, timed or not, include those on the perfect crystal, and the semilocal search for the defect's structures."]}}